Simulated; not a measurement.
{"material": "LuB₂ on GaN(000-1)", "family": "contacts to nitride semiconductors", "design": {"semiconductor": "GaN", "face": "(000-1)", "contact": "LuB2"}, "name": "LuB₂ on GaN(000-1)", "semiconductor": "GaN", "semiconductor_face": "(000-1)", "contact": "LuB2", "contact_structure": "relaxed from COD 1510749", "contact_space_group": "P6/mmm", "spin": "none, so any magnetic order is left out", "terminating_element": null, "segregated_element": null, "method": "Periodic cells of alternating semiconductor and contact, each with two interfaces and its own orientation of the contact, which takes the strain. The learned potential PET-MAD chose each cell's endings and arrangement. Our DFT code then relaxed all but the semiconductor's middle in r²SCAN (PAW, 480 eV). That build's own runs of the bulk crystals set its energies and levels against tables of the crystals' lattices, energies of formation and HSE06 band edges. A barrier joins r²SCAN's Fermi level to the bulk's HSE06 band edges through the electrostatic potential in that middle, with spin–orbit coupling in the valence edge. It is the named face's, and the interface energy is the mean of that face's and the opposite one's. The interface energy is against the bulk semiconductor and the strained contact, whose strain energy is the learned potential's, at the chemical potentials given, which are in the middle of any range that is left free, and against the pure element for any added atoms. That with no reservoir has each cell at the potentials that favour it least, of those that the two crystals allow. A relaxation has settled once its forces are under 0.12 eV/Å and the next step promises under 0.03 eV, or once they are under 0.35 eV/Å and two steps have gained under 0.03 eV.", "check_against_measurements": {"summary": "This method failed its comparison with measurements on such contacts. Against published electron barriers of 13 contacts on GaN and AlN, it was 1.16 eV off (root mean square), though studies of n-type and p-type layers differ by more than that among themselves. Within one study, the difference between two contacts was 1.00 eV off, which is worse than the 0.42 eV of predicting none. AlGaN₂, BN, most compounds and interface energies are unchecked. That comparison came before the search was made to favour stoichiometric faces, and a rerun of most of its cases was still worse than predicting none. The calculated gaps of GaN and AlN are 3.15 and 5.61 eV, against a measured 3.43 (Liu et al., MRS Proceedings) and 6.02 (Physical Review B 82, 075208, 2010). So these values are this method's, and aren't known to be a real contact's.", "properties": {}}, "notes": ["on this polar face the barrier is rough, as the potential's slope in the semiconductor's middle is followed in a straight line to the face", "the 4f electrons of Lu are held in the core, as for a trivalent atom", "every interface is clean and at 0 K; the search lets the outer 3 to 4 Å of each crystal mix, which for a reactive metal can take up most or all of the contact, as that may be only 11 Å thick", "the search is short and can miss the lowest arrangement, and the barriers have no image lowering or band bending", "the k-mesh is shifted to leave out the zone's centre, so states at a band's very edge aren't sampled; a negative barrier means that the Fermi level lies in the band, and its size is rough", "VASP supplied the band edges' small steps from the k-mesh to the true extrema, and the spin–orbit shift", "in choosing the cells, any more or less N than a stoichiometric face has was priced at whichever end of the semiconductor's range of chemical potentials favours it least", "the search could add or remove outer atoms, so the element that meets the contact needn't be the one that usually ends this face"], "caution": "Some of these results are doubtful; see the notes after them.", "electron_barrier_eV": null, "hole_barrier_eV": null, "hse06_band_gap_eV": 3.15, "interface_energy_J_per_m2": 0.25, "interface_energy_with_no_reservoir_J_per_m2": 2.37, "values_are": "means over the cells", "cells_without_a_result": 0, "barrier_standard_error_eV": null, "barrier_standard_error_is": null, "chemical_potentials_against_the_elements_eV": {"Ga": -0.65, "N": -0.65, "Lu": -1.14, "B": -0.57}, "cells": [{"contact_face": "(0001)", "contact_strains_percent": [-1.4, -1.4], "area_angstrom2": 26.4, "formula": "B18Ga25Lu14N27", "electron_barrier_eV": null, "hole_barrier_eV": null, "interface_energy_J_per_m2": 0.25, "rough_electron_barrier_at_the_opposite_face_eV": null, "depth_of_the_deepest_atom_whose_bonding_differs_from_the_bulks_angstrom": 5.3, "k_mesh": [6, 6, 1], "largest_force_eV_per_angstrom": 0.054, "relaxation_settled": true, "thickest_mixed_layer_angstrom": 1.5, "contact_atoms": 32, "contact_atoms_over_3.6_angstrom_from_the_semiconductors": 18, "structure_from_the_learned_potential": {"lattice_angstrom": [[4.783, 2.761, 0.0], [-4.783, 2.761, 0.0], [-0.68, 0.296, 37.261]], "species": ["B", "B", "B", "B", "B", "B", "Lu", "Lu", "Lu", "N", "N", "N", "Ga", "Ga", "Lu", "N", "Ga", "N", "Ga", "N", "Ga", "Ga", "Ga", "Ga", "N", "N", "N", "Ga", "Ga", "Ga", "N", "N", "N", "Ga", "Ga", "Ga", "N", "N", "N", "Ga", "Ga", "Ga", "N", "N", "N", "Ga", "Ga", "Ga", "N", "N", "N", "Ga", "Ga", "Ga", "N", "N", "N", "Lu", "Ga", "Ga", "N", "N", "N", "Lu", "Lu", "Lu", "B", "B", "B", "B", "B", "B", "Lu", "Lu", "Lu", "B", "B", "B", "B", "B", "B", "Lu", "Lu", "Lu"], "cartesian_positions_angstrom": [[0.685, 3.393, -15.361], [-2.505, 3.393, -15.358], [-0.91, 0.63, -15.347], [-0.909, 2.477, -15.303], [-4.095, 2.47, -15.294], [2.277, 2.473, -15.292], [0.678, 1.555, -13.534], [-0.909, 4.306, -13.515], [-2.498, 1.567, -13.516], [0.696, 3.415, -12.01], [-2.498, 3.41, -11.968], [-0.947, 0.592, -11.885], [2.206, 2.449, -11.089], [-4.096, 2.431, -11.02], [-0.859, 2.446, -10.625], [1.582, 2.372, -9.259], [-3.412, 3.157, -8.743], [-1.579, 2.4, -8.395], [2.885, 3.23, -7.98], [-0.089, 5.255, -7.55], [0.149, 3.259, -7.808], [-1.595, 2.751, -5.263], [0.007, -0.015, -5.588], [1.581, 2.761, -5.685], [-3.201, 3.688, -4.949], [3.188, 3.658, -4.918], [0.008, 3.687, -4.883], [-3.188, 3.682, -2.917], [3.188, 3.682, -2.917], [0.0, 3.682, -2.917], [-1.594, 2.761, -2.277], [0.0, 0.0, -2.277], [1.594, 2.761, -2.277], [-1.594, 2.761, -0.32], [0.0, 0.0, -0.32], [1.594, 2.761, -0.32], [-3.188, 3.682, 0.32], [3.188, 3.682, 0.32], [0.0, 3.682, 0.32], [-3.188, 3.682, 2.277], [3.188, 3.682, 2.277], [0.0, 3.682, 2.277], [-1.594, 2.761, 2.917], [0.0, 0.0, 2.917], [1.594, 2.761, 2.917], [-1.593, 2.765, 4.84], [0.001, 0.003, 4.84], [1.595, 2.764, 4.874], [-3.188, 3.66, 5.52], [3.209, 3.697, 5.519], [-0.02, 3.696, 5.52], [-0.023, 3.699, 7.435], [-1.572, 0.937, 7.434], [-3.188, 3.661, 7.436], [1.593, 2.766, 7.945], [0.001, 0.004, 8.226], [-1.594, 2.765, 8.226], [1.601, 2.768, 10.054], [0.004, 0.008, 10.169], [-1.589, 2.769, 10.17], [-0.078, 3.737, 11.038], [-3.184, 3.592, 11.038], [-1.505, 0.976, 11.041], [-1.588, 4.607, 12.734], [-0.0, 1.846, 12.734], [-3.186, 1.852, 12.734], [-1.589, 2.766, 14.477], [-4.778, 2.766, 14.477], [1.6, 2.766, 14.491], [0.002, 3.686, 14.528], [-1.59, 0.925, 14.529], [-3.185, 3.685, 14.528], [-3.185, 1.848, 16.376], [3.191, 1.848, 16.376], [0.003, 1.848, 16.377], [1.599, 2.767, 18.223], [-1.589, 2.768, 18.223], [-4.777, 2.767, 18.223], [0.004, 3.687, 18.222], [1.598, 0.926, 18.222], [-1.591, 0.926, 18.222], [-3.186, 1.849, 20.072], [3.191, 1.85, 20.072], [0.002, 1.849, 20.073]]}, "structure_relaxed_in_r2scan": {"lattice_angstrom": [[4.783, 2.761, 0.0], [-4.783, 2.761, 0.0], [-0.589, 0.382, 37.425]], "species": ["B", "B", "B", "B", "B", "B", "Lu", "Lu", "Lu", "N", "N", "N", "Ga", "Ga", "Lu", "N", "Ga", "N", "Ga", "N", "Ga", "Ga", "Ga", "Ga", "N", "N", "N", "Ga", "Ga", "Ga", "N", "N", "N", "Ga", "Ga", "Ga", "N", "N", "N", "Ga", "Ga", "Ga", "N", "N", "N", "Ga", "Ga", "Ga", "N", "N", "N", "Ga", "Ga", "Ga", "N", "N", "N", "Lu", "Ga", "Ga", "N", "N", "N", "Lu", "Lu", "Lu", "B", "B", "B", "B", "B", "B", "Lu", "Lu", "Lu", "B", "B", "B", "B", "B", "B", "Lu", "Lu", "Lu"], "cartesian_positions_angstrom": [[0.589, 3.295, -15.482], [-2.602, 3.294, -15.473], [-1.004, 0.531, -15.465], [-1.002, 2.376, -15.448], [-4.195, 2.37, -15.437], [2.179, 2.376, -15.434], [0.58, 1.448, -13.646], [-1.018, 4.195, -13.623], [-2.586, 1.465, -13.62], [0.616, 3.318, -12.205], [-2.605, 3.299, -12.106], [-1.068, 0.505, -12.083], [2.123, 2.323, -11.189], [-4.228, 2.313, -11.206], [-0.836, 2.292, -10.693], [1.311, 2.202, -9.447], [-3.819, 3.04, -8.91], [-2.039, 2.211, -8.885], [2.398, 3.19, -8.009], [-0.408, 5.243, -7.631], [-0.922, 3.296, -7.646], [-1.547, 2.766, -5.431], [-0.024, -0.011, -5.599], [1.608, 2.806, -5.606], [-3.206, 3.696, -4.919], [3.214, 3.679, -4.841], [0.058, 3.723, -4.811], [-3.188, 3.682, -2.917], [3.188, 3.682, -2.917], [0.0, 3.682, -2.917], [-1.594, 2.761, -2.277], [0.0, 0.0, -2.277], [1.594, 2.761, -2.277], [-1.594, 2.761, -0.32], [0.0, 0.0, -0.32], [1.594, 2.761, -0.32], [-3.188, 3.682, 0.32], [3.188, 3.682, 0.32], [0.0, 3.682, 0.32], [-3.188, 3.682, 2.277], [3.188, 3.682, 2.277], [0.0, 3.682, 2.277], [-1.594, 2.761, 2.917], [0.0, 0.0, 2.917], [1.594, 2.761, 2.917], [-1.594, 2.762, 4.843], [-0.0, 0.001, 4.844], [1.594, 2.762, 4.878], [-3.188, 3.662, 5.514], [3.207, 3.694, 5.515], [-0.018, 3.694, 5.515], [-0.021, 3.696, 7.448], [-1.573, 0.935, 7.448], [-3.189, 3.659, 7.448], [1.594, 2.763, 7.942], [-0.0, 0.002, 8.206], [-1.595, 2.763, 8.206], [1.594, 2.766, 10.068], [0.0, 0.005, 10.193], [-1.595, 2.766, 10.194], [-0.091, 3.74, 11.017], [-3.189, 3.583, 11.022], [-1.503, 0.978, 11.018], [-1.59, 4.592, 12.74], [-0.004, 1.829, 12.74], [-3.189, 1.84, 12.741], [-1.594, 2.757, 14.484], [-4.783, 2.756, 14.484], [1.594, 2.757, 14.484], [-0.002, 3.678, 14.524], [-1.593, 0.917, 14.524], [-3.188, 3.676, 14.523], [-3.189, 1.837, 16.391], [3.189, 1.836, 16.391], [-0.001, 1.836, 16.39], [1.594, 2.758, 18.239], [-1.595, 2.758, 18.241], [-4.783, 2.758, 18.244], [-0.001, 3.676, 18.244], [1.594, 0.914, 18.245], [-1.596, 0.915, 18.245], [-3.188, 1.836, 20.096], [3.186, 1.837, 20.098], [-0.0, 1.837, 20.098]]}}], "notes_on_the_results": {"why_null": "Values of electron_barrier_eV, hole_barrier_eV, barrier_standard_error_eV, barrier_standard_error_is and rough_electron_barrier_at_the_opposite_face_eV that aren't known to be sound are left out.", "notes": ["in cell 1 one or more of the contact's atoms have at least four N neighbours, as in their nitride, which the mixed layer's thickness can miss; the barrier is that of this reacted interface", "in its cell the two crystals have mixed, so the interface isn't abrupt: the barrier there is that of the mixed layer found, and not of the contact's own crystal and face, and the interface energy includes the heat of that reaction, as far as this thin cell and short search let it go", "the search could add or remove atoms at the chemical potentials given, as if from a reservoir, and the interface energy includes what that gained; had the two crystals been their only source, with pure elements left over, the same cells would give 2.37 J/m², or less if those elements reacted in turn", "the bulk lattices, and any relaxation that isn't's, with its printed forces, are from older builds, which hold a lanthanide's 4f shell in the core by other PAW files: pslibrary's, with an added f projector"]}, "run_times": ["structure search with the learned potential PET-MAD, 2 runs (84 to 187 atoms): 505 to 977 s each on 16 vCPUs (AMD EPYC).", "r²SCAN relaxation in our DFT code (84 atoms): 896 s on 16 vCPUs (Intel Xeon).", "r²SCAN single point of a contact's cell in our DFT code (84 atoms): 60 s on 16 vCPUs (Intel Xeon).", "r²SCAN single point of the bulk semiconductor in our DFT code (4 atoms): 3 s on 16 vCPUs (AMD EPYC).", "r²SCAN single points of the bulk references in our DFT code, 4 runs (2 to 12 atoms): 4 to 9 s each on 8 vCPUs (AMD EPYC, Intel Xeon).", "r²SCAN single points of the bulk references in our DFT code, 2 runs (2 to 4 atoms): 5 to 7 s each on 16 vCPUs (AMD EPYC)."]}